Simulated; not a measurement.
{"fragment": "SiH3", "formula": "SiH3", "covered_by": "Br*, 12 in the cell, or 7.9 a nm²", "face": "TaSi₂(10-12)", "about": "Part of a network of reactions for the thermal atomic layer deposition of TaSi2 on itself. The slab was cut from the crystal at rev-vdW-DF2's lattice (a = 4.800, c = 6.586 Å), and is 7.6 Å thick, with its lowest 52% of atoms held and Si outermost. In rev-vdW-DF2 it had the lowest surface energy of 24 endings of 6 low-index faces that aren't polar, each in its smallest cell, at chemical potentials midway between those of the film's equilibria with its two neighbouring solids. In rev-vdW-DF2's tests of this slab with Cl, CO and an adatom, a finer k-mesh than the energies' moved an energy of adsorption by up to 0.009 eV (0.6%), a wider cell (where the site was the same) by 0.01 eV (0.7%), and more held layers by 0.06 eV (3.8%), where the percentages are of those energies' mean size.", "method": "Plane-wave PAW DFT in our DFT code. rev-vdW-DF2 made the structures and vibrations, from starts that learned potentials proposed, and r²SCAN+rVV10, optB88-vdW and RPBE are single points on those structures. optB88-vdW is close kin to rev-vdW-DF2, so their agreement shows little. RPBE has no dispersion, so it binds large fragments too weakly, to the slab and to each other. A star marks what is adsorbed. Energies are electronic, with no zero-point energy unless they say so. PET-MAD ran with D3 dispersion. The slab is Ta27Si60, with its lowest 45 atoms held, in a cell of 1.53 nm² by 25 Å, with a dipole correction. Its k-mesh is 2×2 shifted for structures and 3×3 shifted for energies, which are extrapolated from a Gaussian smearing of 0.2 eV. Each energy had a search for lower electronic states. rev-vdW-DF2's also tested for a magnet, and the other methods have spin only where it found one. In a bond or a structure the slab's atoms are marked (s) and the layer's (l), and z is from the slab's highest atom under the layer alone. Atoms count as bonded within 1.22 times the sum of their covalent radii plus 0.1 Å, and hollows of different stacking aren't told apart. Wavenumbers are with the slab held still, so by the reduced mass the stretch of a bond to one of its atoms is too low, by up to about half where that atom is much the lighter. The layer is held still too, so the stretch of a heavy atom's bond to one of its light atoms can be several times too low. The layer's copies are spectators, and whatever the equation names is added to them. Every structure has that same count, which stay whole on the slab but are arranged anew, and its energy is taken against the layer alone, as its own search arranged it, which needn't be the lowest way. What is added can squeeze the spectators into the rest of a small cell, which can cost more than on a wide face at this coverage. Only a metal atom that is added, bare or in a complex, may bond to spectators, and not if one of its ligands is their like. Any other bond to one counts as another species, and so as another step. Whether such a layer would form, or last at a process's temperature, isn't tested here.", "the_layer_alone_in_rev-vdW-DF2": {"copies_by_their_bonds": {"Br to 1 Si and 1 Ta": 6, "Br to 1 Si": 5, "Br to 1 Ta": 1}, "it_rebuilds_the_face": "It moves atoms of the slab by up to about 1.4 Å."}, "known_errors": ["Against 9 binding energies of H, O and small molecules on Ru, Rh and Ir, derived from measurements, the mean absolute error was 0.33 eV (29% of the mean size) in rev-vdW-DF2, 0.49 (43%) in r²SCAN+rVV10, 0.33 (29%) in optB88-vdW and 0.29 (25%) in RPBE. In rev-vdW-DF2, all of them were too strong. RPBE's error is mostly that of NH₃ and two alkanes, which it binds too weakly or not at all. In rev-vdW-DF2, 7 differences between them of over 0.2 eV (0.61 on average) were 25% off, and 100% had the right sign. So rev-vdW-DF2 missed our pass mark (0.2 eV and 25%, with differences under 50% off and 85% right in sign). Trends between faces are barely tested. No measured case had a halogen, a precursor or a large ligand, or was on Mo or a compound.", "That check is of clean faces. Among spectators only two values were checked, water's binding among O on Ru and CO's barrier to burning among O on Rh (with 0.44 of a layer, against the measured 0.5), and the mean absolute error was 0.18 eV (20% of the mean size) in rev-vdW-DF2, 0.33 (37%) in r²SCAN+rVV10, 0.18 (21%) in optB88-vdW and 0.27 (30%) in RPBE. These are too few for a pass.", "A lower arrangement may exist. A fragment that is no step's reactant has seldom had such a start.", "Of 161 random states and tops on covered faces, a search twice as long from another seed found one lower by over 0.1 eV for 29 (18%), by 1.12 eV at most, and only a higher one for 25. It found one for 1 of the 2 that had none.", "In 14 random cases with no spin in the narrower cells, VASP's r²SCAN+rVV10 gave the saddles' heights over their two ends within 0.008 eV of this program's on average (1.0% of their mean size), and 0.04 eV at worst."], "search": "The learned potential PET-MAD relaxed 118 starts, and then 96 changes to the lowest. Some were set aside, as it bonded to a spectator (23 starts); a spectator rose out of contact with the slab (19 starts); one of the slab's atoms left its site (13 starts); two spectators came within bonding distance (1 start). Another learned potential relaxed the lowest again. DFT relaxed 4 of the proposed structures.", "reaction": "SiH4(g) → SiH3* + 0.5 H2(g)", "its_energy_eV": {"covered": {"r²SCAN+rVV10": 0.65, "optB88-vdW": 0.6, "RPBE": 1.34, "signs": "agree"}, "clean": {"rev-vdW-DF2": -0.89, "r²SCAN+rVV10": -0.98, "optB88-vdW": -0.83, "RPBE": -0.37}}, "rise_from_the_clean_face_eV": {"r²SCAN+rVV10": 1.62, "optB88-vdW": 1.42, "RPBE": 1.71, "signs": "agree"}, "in_rev-vdW-DF2": {"bonded": "Si to 1 Si", "bonded_on_the_clean_face": "Si to 1 Si and 1 Ta; H to 1 Ta", "bonds_to_the_slab_Å": {"Si1–Si(s)": [2.4]}, "own_bonds_Å": {"Si1–H2": 1.49, "Si1–H3": 1.49, "Si1–H4": 1.49}, "bader_charge_e": 0.16, "bader_charges_e": {"Si1": 2.08, "H2": -0.64, "H3": -0.64, "H4": -0.65}, "work_function_eV": {"the_layer_alone": 5.26, "with_it": 5.25}, "wavenumbers_cm-1": "122 154 255 367 482 497 811 889 946 2144 2154 2169", "to_the_nearest_spectators_Å": ["Si1–Br(l) 3.15", "H4–Br(l) 3.26", "Si1–Br(l) 3.35"], "structure_Å": "Si1 0.00 0.00 2.31; H2 1.30 -0.64 2.67; H3 -0.21 1.30 3.01; H4 -1.09 -0.93 2.73; Si(s) -0.09 0.26 -0.08; Br(l) 2.45 1.89 1.70; Br(l) -3.39 -3.16 2.14; Br(l) -0.15 -3.16 1.22"}, "doubts": ["Some of these results are doubtful; see the notes after them."], "notes_on_the_results": {"doubts": ["SiH3*, with the layer, moves an atom of the slab by about 1.19 Å, so it doesn't simply lie on the face as that was cut.", "In rev-vdW-DF2 3 of 4 starts of SiH3* didn't stay as they were. The lowest of those moved an atom of the surface by 2.0 Å, 0.61 eV below the given state, which may be short-lived."]}, "run_times": ["a search for a fragment's layers with the learned potential PET-MAD (109 atoms): 3,110 s on 16 vCPUs (AMD EPYC).", "anneals by molecular dynamics, and relaxations with a learned potential, and not DFT (99 atoms): 97 s on one shared H100.", "relaxations with a learned potential, and not DFT, 2 runs (99 to 103 atoms): 1 to 2 s each on one shared H100.", "rev-vdW-DF2 relaxation of a slab in our DFT code, 9 runs (99 to 103 atoms): 93 to 317 s each on 16 vCPUs (AMD EPYC, Intel Xeon).", "rev-vdW-DF2 single point on a slab in our DFT code, with a search for lower electronic states, 3 runs (99 to 103 atoms): 60 to 667 s each on 16 vCPUs (AMD EPYC, Intel Xeon).", "a search for a fragment's poses with the learned potential PET-MAD (91 atoms): 136 s on 16 vCPUs (AMD EPYC).", "a search for a fragment's poses among spectators with the learned potential PET-MAD (103 atoms): 786 s on 16 vCPUs (Intel Xeon).", "r²SCAN+rVV10 single point on a slab in our DFT code, with a search for lower electronic states, 2 runs (99 to 103 atoms): 176 to 281 s each on 16 vCPUs (AMD EPYC).", "optB88-vdW single point on a slab in our DFT code, with a search for lower electronic states, 2 runs (99 to 103 atoms): 100 to 257 s each on 16 vCPUs (AMD EPYC, Intel Xeon).", "RPBE single point on a slab in our DFT code, with a search for lower electronic states, 2 runs (99 to 103 atoms): 75 to 77 s each on 16 vCPUs (AMD EPYC, Intel Xeon).", "rev-vdW-DF2 force constants of an adsorbate by finite differences in our DFT code (103 atoms): 393 s on 16 vCPUs (AMD EPYC)."]}